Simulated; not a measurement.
{"formula": "MgRh2Ga", "space_group": "P4/mmm", "property": "plasma frequency and Fermi velocity", "method": {"name": "r²SCAN", "program": "The DFT code and BoltzTraP2 26.3.1", "known_error": "In our tests on 28 metals, its plasma frequencies missed the measured ones by 13% in the median and were mostly too high, most of all in the magnets Fe and FeSn, at 1.7 and 2.6 times the measured."}, "notes": ["BoltzTraP2 interpolated the bands from 336 irreducible k-points. The sums over the Fermi surface are at 300 K, without spin–orbit coupling. The plasma frequency is Drude's, unscreened. All electrons are taken to have one mean free path λ, which isn't calculated. Correlations that make electrons heavier are left out."], "structure": {"cell": {"a": 4.272, "c": 3.042}, "sites": [["Mg", "1a", 0, 0, 0], ["Rh", "2e", 0, 0.5, 0.5], ["Ga", "1c", 0.5, 0.5, 0]], "relaxed_in": "r²SCAN", "starting_structure": "a calculated one from the Open Quantum Materials Database"}, "values": {"plasma_frequency_eV": 5.95, "rms_fermi_velocity_1e5_m_per_s": 7.97, "resistivity_times_mean_free_path_1e-16_ohm_m2": 11.5, "lowest_plasma_frequency_eV": 5.92, "highest_plasma_frequency_eV": 6.01, "resistivity_times_mean_free_path_along_best_axis_1e-16_ohm_m2": 11.4, "resistivity_times_mean_free_path_along_worst_axis_1e-16_ohm_m2": 11.6}, "ground_state": {"method": "r²SCAN", "program": "dft", "energy_above_hull_meV_per_atom": 9, "magnetic_order": "none"}, "notes_on_the_results": {"notes": ["The plasma frequency is 5.92 eV in the ab plane and 6.01 along c, with a root mean square of 5.95. On their own k-mesh, these sums have 0.30 states per eV and atom at the Fermi level.", "The resistivity times λ is 11.6 × 10⁻¹⁶ Ω m² in the ab plane and 11.4 along c, with a harmonic mean of 11.5.", "The remaining notes are on the crystal's structure and ground state.", "The crystal lies 9 meV per atom above another structure of this formula, one from the Materials Project in space group Fm-3m."]}, "run_times": {"this_property": ["r²SCAN single point with band energies, 3 runs (4 atoms, 784 k-points): from 12 s (bands at 135 k-points) to 14 s (bands at 336 k-points) on 4 vCPUs (Intel Xeon), summing to 39 s.", "BoltzTraP2, band interpolation and Boltzmann transport, 2 runs (4 atoms): 9 s (5 bands, 336 irreducible k-points) and 10 s (4 bands, 135 irreducible k-points) on 4 vCPUs (AMD EPYC).", "Together these used 3.9 vCPU-minutes."]}}